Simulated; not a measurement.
{"formula": "SrB2Se6", "space_group": "Cmc2_1", "property": "relaxed structure and formation energy", "method": {"name": "r²SCAN+rVV10", "program": "dft", "known_error": "On compounds with a large volume per atom in our tests, it missed measured formation enthalpies by 0.06 eV per atom and volumes by 1.7% on average. Its competing phases and elements may have used any of our builds. Put on one zero, their energies agreed within 0.13 meV per atom in nine of ten, but about one magnetic run in fifty ended in another state."}, "notes": ["A learned potential took the relaxation's first steps, and DFT finished it. No distortion of lower symmetry was looked for, except any that an order of spins or orbitals brings, so the crystal may be unstable against one.", "The hull is built from a list of measured and predicted phases of these elements, in the same method. Most of those were relaxed by a learned potential and then loosely by DFT, which in a few left the potential's cell as it was.", "A label such as Se1 counts that element's sites, in the structure's order.", "The gap in r²SCAN+rVV10 is typically 20 to 30% too narrow, by our tests."], "structure": {"cell": {"a": 12.31, "b": 6.878, "c": 10.429}, "sites": [["Sr", "4a", 0, 0.2133, 0], ["B", "8b", 0.1074, 0.2818, 0.4418], ["Se", "4a", 0, 0.1561, 0.3109], ["Se", "4a", 0, 0.3477, 0.5905], ["Se", "8b", 0.1776, 0.4858, 0.8547], ["Se", "8b", 0.2071, 0.0924, 0.531]], "relaxed_in": "r²SCAN+rVV10", "before_relaxation": {"source": "a guess, made by putting other elements into another crystal's structure, and relaxing or resizing it with learned potentials", "space_group": "Cmc2_1", "cell": {"a": 12.266, "b": 6.944, "c": 10.724}, "sites": [["Sr", "4a", 0, 0.2162, 0], ["B", "8b", 0.1071, 0.2783, 0.4383], ["Se", "4a", 0, 0.1533, 0.3105], ["Se", "4a", 0, 0.341, 0.5838], ["Se", "8b", 0.1764, 0.4905, 0.8539], ["Se", "8b", 0.2079, 0.0903, 0.5249]]}}, "values": {"formation_energy_eV_per_atom": -0.634, "energy_above_hull_meV_per_atom": 17, "cohesive_energy_eV_per_atom": 4.05, "band_gap_eV": 2.0, "gap_is_direct": false, "least_direct_gap_eV": 2.11, "density_g_per_cm3": 4.39, "volume_Å3_per_atom": 24.53, "magnetic_order": "none", "dimensions_of_bonding": 3, "is_polar": true, "nearest_neighbours_Å": {"B–Se": 2.02, "Sr–Se": 3.16}, "neighbours": {"Sr": "10 Se (7 at 3.16 to 3.32 and 3 at 3.86 to 3.97 Å) [1 more Se at 4.37 Å]", "B": "4 Se (1 at 2.02, 1 at 2.03 and 2 at 2.09 Å)", "Se1": "2 B at 2.09 Å (79° apart) and 2 Sr at 3.22 and 3.27 Å", "Se2": "2 B at 2.09 Å (79° apart) and 1 Sr at 3.16 Å", "Se3": "1 B at 2.03 Å, 1 Se at 2.38 Å (B–Se–Se 95°) and 1 Sr at 3.25 Å", "Se4": "1 B at 2.02 Å, 1 Se at 2.38 Å (B–Se–Se 99°) and 2 Sr at 3.32 and 3.86 Å"}, "shortest_distances_of_other_pairs_Å": {"Sr–B": 3.7}, "lowest_mixture_of_other_formulas": [{"formula": "Sr2B4Se13", "space_group": "P2_1/c", "share_of_atoms": 0.905, "formation_energy_eV_per_atom": -0.618, "structure_is_by_analogy": true}, {"formula": "BSe", "space_group": "C2/m", "share_of_atoms": 0.064, "formation_energy_eV_per_atom": -0.238, "structure_is_from": "our own calculations"}, {"formula": "SrSe", "space_group": "Fm-3m", "share_of_atoms": 0.032, "formation_energy_eV_per_atom": -2.388, "structure_is_from": "the Materials Project"}], "energy_above_that_mixture_meV_per_atom": 17}, "notes_on_the_results": {"notes": ["Through its 10 Se, Sr shares faces with 2 B, edges with 2 B, and corners with 8 Sr and 4 B. Through its 4 Se, B shares a face with 1 Sr, edges with 1 Sr and 1 B, and corners with 2 Sr.", "The formation energy is relative to fcc Sr (ferromagnetic in r²SCAN+rVV10, unlike the real metal; the moments lower that metal by about 8 meV per Sr atom), α-rhombohedral B and trigonal Se.", "Learned potentials relaxed some other structures of this formula and put them higher, and DFT didn't calculate them, so one may still be lower. The nearest is in space group Cmce, and is estimated to lie about 10 meV per atom higher.", "The relaxed crystal is itself among the listed phases, one built by analogy with a form of BaB₂Se₆.", "No moments survive from a start with parallel spins.", "The band gap is indirect, from a point near k = (0.11, 0.4, 0) to Γ. The least direct gap lies at Γ. Here k is in the reciprocal axes of the conventional cell."]}, "run_times": {"relaxation_and_ground_state": ["The learned potential PET-MAD, first guess at the structure, which DFT may not use (18 atoms): 17 s on 4 vCPUs (Intel Xeon).", "r²SCAN+rVV10 single point (18 atoms, 24 k-points, spin-polarised): 34 s on 4 vCPUs (AMD EPYC).", "r²SCAN+rVV10 single point (18 atoms, 108 k-points): 20 s on 16 vCPUs (AMD EPYC).", "r²SCAN+rVV10 relaxation (18 atoms, 24 k-points, 8 steps): 19 s on 16 vCPUs (AMD EPYC).", "r²SCAN+rVV10 single point with band energies, 2 runs (18 atoms, 24 k-points): 17 s (bands at 21 k-points) and 22 s (bands at 45 k-points) on 16 vCPUs (AMD EPYC).", "Together these used 24 vCPU-minutes."]}}